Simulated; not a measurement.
{"formula": "MgTi2O5", "space_group": "Cmcm", "property": "the band gap in LAK, TASK, mTASK or HLE17, semilocal stand-ins for a hybrid", "method": {"name": "a meta-GGA made for gaps, starting from the crystal as relaxed in r²SCAN", "program": "VASP 6.6.1", "settings": {"functional": "TASK"}, "run_in": "TASK", "in_general": "Each meta-GGA is self-consistent on the ground state's structure and magnetic order, without spin–orbit coupling. In our tests against measured gaps, mean errors for s–p semiconductors and wide-gap insulators were: TASK +0.1 and −0.5 eV, mTASK +0.4 and +0.5, LAK −0.2 and −2.4, HLE17 −0.3 and −1.7, and r²SCAN −0.6 and −2.5. All were low for oxides with empty d shells, and TASK averaged −0.7 in oxides and fluorides. VASP gives the levels, and our own scripts find the band edges. Any check in GPAW calls Libxc through a wrapper of our own for LAK and HLE17, and makes some of its PAW files afresh.", "caveats": ["Real samples have Mg and Ti partly exchanged. This is the fully ordered structure."]}, "structure": {"cell": {"a": 3.728, "b": 9.724, "c": 10.015}, "sites": [["Mg", "4c", 0, 0.196, 0.25], ["Ti", "8f", 0, 0.1328, 0.5672], ["O", "4c", 0, 0.7833, 0.25], ["O", "8f", 0, 0.0465, 0.113], ["O", "8f", 0, 0.3137, 0.0623]], "relaxed_in": "r²SCAN", "starting_structure": "a calculated one from the Materials Project"}, "values": {"band_gap_in_TASK_in_eV": 3.67, "excess_of_the_least_direct_gap_over_the_band_gap_in_TASK_in_eV": 0.05}, "notes_on_the_results": {"notes": ["Band gap in TASK, by VASP, on the structure that r²SCAN gave: 3.67 eV, indirect, from Γ to the zone-boundary point k = (0, 1, 0). The least direct gap is 3.71 eV, at Γ. Here k is in the reciprocal axes of the conventional cell.", "Band gap in r²SCAN itself, by our DFT code in the ground state: 3.26 eV, indirect, from Γ to the zone-boundary point k = (0, 1, 0)."]}, "run_times": {"this_calculation": ["VASP, TASK ground state and band-edge search (16 atoms, 48 k-points): 7.3 min on 16 vCPUs (AMD EPYC)."]}}